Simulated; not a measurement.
{"formula": "NbS2Cl2", "space_group": "C2/m", "property": "relaxed structure and ground state", "method": {"name": "BLYP", "program": "dft", "in_general": "The crystal is relaxed with density functional theory in a plane-wave PAW code, using BLYP, a GGA functional, with spin. DFT starts from a learned potential's guess (PET-MAD or PET-OMat) where that lies near the starting structure, and from the starting structure too where the guess goes far. A few collinear magnetic orders are tried wherever a moment survives, and the relaxation keeps the starting symmetry unless such an order lowers it. All this is at 0 K, for perfectly ordered crystals, without zero-point energy, spin–orbit coupling, a Hubbard U or long-range dispersion forces."}, "caution": "Some of these results are doubtful; see the notes after them.", "values": {"volume_Å3_per_atom": 43.68, "density_g_per_cm3": 1.73, "formation_energy_eV_per_atom": -1.047, "band_gap_eV": 1.56, "least_direct_gap_eV": 1.56, "magnetic_order": "none"}, "structure": {"cell": {"a": 6.51, "b": 11.433, "c": 12.095, "beta": 103.98}, "sites": [["Nb", "4g", 0, 0.1289, 0], ["S", "4i", 0.1009, 0, 0.1758], ["S", "4i", 0.3164, 0, 0.0774], ["Cl", "8j", 0.2503, 0.2076, 0.8757]], "relaxed_in": "BLYP", "starting_structure": "a measured one from the Crystallography Open Database", "before_relaxation": {"space_group": "C2/m", "cell": {"a": 6.278, "b": 11.091, "c": 6.693, "beta": 111.06}, "sites": [["Nb", "4g", 0, 0.1295, 0], ["S", "4i", 0.1468, 0, 0.3242], ["S", "4i", 0.3441, 0, 0.1477], ["Cl", "8j", 0.2214, 0.2077, 0.7653]]}}, "measured": ["The calculation began from the structure of COD 1522781 (Rijnsdorp et al., Journal of Solid State Chemistry 30, 365, 1979)."], "notes_on_the_results": {"notes": ["Relaxed NbS₂Cl₂: space group C2/m, 10 atoms in the primitive cell, 43.68 Å³ per atom, 1.73 g/cm³", "Neighbours: Nb has 4 S (2 at 2.52 and 2 at 2.54 Å), 4 Cl (2 at 2.63 and 2 at 2.69 Å) and 1 Nb at 2.95 Å. S1 has 1 S at 2.05 Å and 2 Nb at 2.54 Å. S2 has 1 S at 2.05 Å and 2 Nb at 2.52 Å. Cl has 2 Nb at 2.63 and 2.69 Å (107° apart).", "The strongest bonds, judged by their lengths, form layers.", "DFT ends in this structure from a learned potential's guess, which lay near the starting structure.", "Formation energy: −1.047 eV per atom, from bcc Nb (space group Im-3m), orthorhombic S₈ (space group Fddd) and Cl₂ molecules.", "Magnetism: no moments survive from a start with parallel spins.", "Band gap (BLYP): 1.56 eV, direct, at the zone-boundary point k = (0, 1, 0.5). Here k is in the reciprocal axes of the conventional cell."], "on_the_method": {"caveats": ["Its layers, chains or molecules are all but unbound in this functional, so its volume probably depends on where the relaxation stopped."]}}, "run_times": {"this_calculation": ["BLYP single point (10 atoms, 45 k-points, spin-polarised): 9 s on 4 vCPUs (AMD EPYC).", "BLYP relaxation, 2 runs (10 atoms): 9 s (24 k-points, 2 steps) and 71 s (45 k-points, 30 steps) on 4 vCPUs (AMD EPYC).", "BLYP relaxation (10 atoms, 108 k-points, 2 steps): 6 s on 16 vCPUs (AMD EPYC).", "BLYP single point with band energies, 2 runs (10 atoms, 24 k-points): 8 s (bands at 18 k-points) and 31 s (bands at 68 k-points) on 4 vCPUs (AMD EPYC).", "Together these used 10 vCPU-minutes."]}}